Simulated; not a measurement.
{"formula": "Ag3Zn7Ga2", "space_group": "P2/m", "property": "optical response and colour of a metal", "method": {"name": "r²SCAN", "program": "dft", "known_error": "In our tests on 21 metals, its reflectance near 633 nm missed the measured one by 4 percentage points in the median, but by 19 to 28 in copper, TiN and AuAl₂, and in an earlier test by 38 in VN."}, "notes": ["The spectrum is that of independent particles, without local fields or spin–orbit coupling. The free electrons' damping isn't calculated, but taken as 0.1 eV. The transitions between bands are smeared by 0.1 eV, and their lifetimes, which would smooth peaks and dips, are left out.", "A reflectance is a flat surface's at normal incidence, and the colour is that of its mirror reflection in daylight. They and ε are means over polarisations. The film is free-standing and has that mean ε, and the sunlight is AM1.5G. The sphere is far smaller than the wavelength, and a value for a range is a mean over photon energy.", "r²SCAN puts the filled d bands of Ag too high, so any transitions from them begin too low, in a true metal by some tenths of an eV.", "The lowest plasmon is taken as the first energy at which ε₁ rises through zero with an ε₂ under 2, or under 5 if that zero is sharp. The strongest peak of energy loss can lie far higher. Over 8 eV ε₁ often grazes zero, so the plasmon can be many eV wide, and another zero could have counted. Its energy hasn't been tested against measurement."], "values": {"unscreened_plasma_energy_of_free_electrons_eV": 6.57, "least_unscreened_plasma_energy_over_polarisations_eV": 6.21, "polarisation_of_plasmon_and_onset": "in the direction in which the crystal conducts best", "lowest_plasmon_eV": 11.52, "interband_onset_eV": null, "reflectance_percent": {"450 nm": 81, "550 nm": 79, "633 nm": 80, "650 nm": 80}, "permittivity_at_633_nm": {"ε1": -29, "ε2": 25}, "interband_ε2": {"0.5 eV": 122, "0.75 eV": 97, "1 eV": 70, "1.25 eV": 55, "1.5 eV": 45, "2 eV": 24, "3 eV": 8.6, "5 eV": 2.5}, "plasmonic_quality_−ε1/ε2_at_633_nm": 1.2, "colour_CIELAB": {"L*": 92, "a*": 0, "b*": -1, "C*": 1}, "sunlight_absorbed_by_an_opaque_piece_percent": 19, "daylight_through_a_10_nm_film_percent": 14, "width_of_hyperbolic_range_eV": 0.0, "absorption_of_a_small_sphere_in_water_um2_per_um3": {"400 to 700 nm": 7.3, "700 to 1350 nm": 2.0}, "mean_interband_ε2_from_800_to_2500_nm": 74}, "structure": {"cell": {"a": 4.489, "b": 2.789, "c": 15.492, "beta": 97.25}, "sites": [["Ag", "1a", 0, 0, 0], ["Ag", "2n", 0.314, 0.5, 0.6171], ["Zn", "1e", 0.5, 0.5, 0], ["Zn", "2m", 0.2304, 0, 0.4584], ["Zn", "2m", 0.4187, 0, 0.1507], ["Zn", "2n", 0.0953, 0.5, 0.8454], ["Ga", "2m", 0.1297, 0, 0.2941]], "relaxed_in": "r²SCAN", "starting_structure": "a calculated one from the Alexandria database"}, "ground_state": {"method": "r²SCAN", "program": "dft", "energy_above_hull_meV_per_atom": 97, "magnetic_order": "none"}, "notes_on_the_results": {"notes": ["The free electrons' plasma energy is 6.57 eV (7.2 along b, 6.3 along c and 6.2 perpendicular to the bc plane). The plasmon is given for light polarised in the direction in which the crystal conducts best. With the transitions between bands, the lowest plasmon lies at 11.52 eV, where that polarisation's ε₁ rises through zero and ε₂, with the free electrons' part, is 1.0.", "For light polarised in the direction in which the crystal conducts best, the ε₂ of the transitions between bands is already over 1 at 0.3 eV, the lowest energy that is looked at, so no onset is given. A clear window, in which it stays under 1 just above the plasmon, is looked for only where the plasmon lies under 5 eV.", "At 633 nm, by axis, ε is −40 + 26i nearly perpendicular to the ab plane, −32 + 21i along b and −16 + 29i at 3° from a. Depending on the polarisation, the reflectance runs from 71 to 85%, a contrast of 14 points.", "The absorption of a small sphere of it in water has no strong, clear peak between 0.5 and 5 eV, but rises to 190 μm² per μm³ by 5 eV. The sphere's plasmon needs ε₁ near −3.5 and a small ε₂."]}, "run_times": {"this_property": ["r²SCAN single point with independent-particle optics (12 atoms, 320 k-points, 80-point k-mesh for the optics, 144 bands, k·p interpolation between the k-points): 78 s on 16 vCPUs (Intel Xeon)."]}}